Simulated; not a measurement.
{"material": "amorphous SiO₂/largely crystalline HfO₂ with an oxide layer of 75% Gd and 25% Ge", "family": "dipole layers between amorphous silica and largely crystalline hafnia", "design": {"dopant": "Ge", "codopant": "Gd", "share": 75}, "added_cations_1e14_per_cm2": {"Gd": 5.44, "Ge": 1.81}, "method": "Learned potentials made this structure. NEP89 quenched the two films, and PET-MAD relaxed them, and then, with every mass set to 25 u, melted the middle of the stack at 5000 K, held it at 3200 K for 4.5 ps, cooled it to 1400 K in 9 ps and then to 100 K, and relaxed it. r²SCAN in VASP at 420 eV (PAW, Γ point, dipole correction) then relaxed it for up to 12 steps, towards 0.12 eV/Å. Atoms tagged 0 stayed where the potentials put them, and those tagged 2 moved as one body. A threshold shift is the vacuum step of a blank, which is the same stack with a layer of HfO₂, less this stack's. The learned potential is poor for open 4f shells, so it melted Y in place of Gd, and only the DFT relaxation tells the two apart. There Gd is trivalent, with its 4f electrons held in the core, so their levels are left out of the gap. Our DFT code has no PAW file of Eu, Gd or Yb with 4f in the core, so VASP calculated these cells. The undoped ones are our DFT code's.", "check_against_measurements": "This method missed its check: for six elements, differences between mean shifts were 0.32 V off, where 0.25 was allowed and predicting no change gives 0.44. That supports a large change's direction, and not its size. The other quantities are unchecked. Measured with Gd alone, in other stacks: about −0.35 V from a cap of unknown dose, though +0.11 V without the gate's silicon overlayer (Caraveo-Frescas et al., Applied Physics Letters, 2012). No measured shift was compared for Ge.", "limits": "There is no silicon channel, gate metal or fixed charge, and the layer was put at the interface by hand. The potentials have no explicit long-range electrostatics. PET-MAD's energies favour large dipoles more than r²SCAN's do, so it probably exaggerates differences between layers. The slab's free faces can set its gap. The melt's height is fixed by an assumed volume for each oxide, which the added thickness mostly repeats.", "note": "This is one small glass. Its step scatters from glass to glass by 0.6 to 1.2 V, depending on the layer, so only the mean of many is a prediction. A state's shares are of its weight inside VASP's PAW spheres, and another division would give other shares.", "zero_of_the_shifts": "The blank only adds HfO₂ to HfO₂, which should shift nothing, yet its vacuum step lies 0.26 ± 0.05 V from that of the stack with no layer, for an unknown cause. So the zero of these shifts is unsure by about that much, and those from the blank were mostly more negative than the measured ones.", "threshold_shift_of_all_cells_V": {"mean": -0.382, "standard_error": 0.074, "cells": 127, "mean_from_the_stack_with_no_layer": -0.122}, "r2SCAN": {"vacuum_step_hafnia_less_silica_eV": -1.048, "slab_gap_eV": 4.386, "highest_filled_state_shares": {"O": 0.95, "Si": 0.0, "Hf": 0.05, "Gd": 0.0, "Ge": 0.0}, "lowest_empty_state_shares": {"O": 0.13, "Si": 0.0, "Hf": 0.85, "Gd": 0.01, "Ge": 0.01}, "threshold_shift_V": -0.541, "largest_force_left_eV_per_angstrom": 1.109, "dopants": {"Gd": {"effective_coordination_number": 5.09, "oxygen_bond_angstrom": 2.284, "share_of_its_oxygens_on_Si": 0.43, "share_of_its_oxygens_on_Hf": 0.48}, "Ge": {"effective_coordination_number": 3.96, "oxygen_bond_angstrom": 1.752, "share_of_its_oxygens_on_Si": 0.12, "share_of_its_oxygens_on_Hf": 0.75}}, "Si_O_Si_bridges": 44, "oxygens_on_one_Si": 10, "O_O_bonds": 0}, "structure_from_the_learned_potentials": {"cell_angstrom": [10.5, 10.5, 29.0], "elements": "O Si O O Si O O O O O O O Si Si O O Si Si O O Si O O O O O O Si Si O Si Si O Si Si Si O Si O O O Si Si O O O O O Si Si O O Si Si O O O O O O Si O O O O Si O O O O Si O O O O Hf O O Hf O O O O O O O Hf O O O O O O Hf O O O O Hf O O O Hf Hf O O Hf Hf O O O O O O O O Hf O Hf O Hf Hf O Hf O Hf O Hf O Hf Hf O Hf O O Hf O Hf Hf O O Hf O Hf O Gd Gd Gd Ge O O O O Gd Gd Gd O O O O O O O O Ge", "tags": "111010100010011100000100100111111011000101011111000100100001010010110010122222112211112221212122112212111122211111121222122221212111212122211211111111111111111111111", "positions_angstrom": [[2.075, 5.467, 9.697], [1.941, 6.592, 10.829], [10.319, 1.282, 10.374], [10.174, 3.996, 5.129], [4.73, 0.588, 10.91], [6.128, 1.006, 5.607], [5.279, 1.585, 9.771], [4.032, 7.667, 8.231], [0.287, 7.834, 7.445], [8.171, 8.088, 7.795], [3.469, 1.282, 11.714], [9.475, 1.37, 5.52], [5.433, 10.312, 6.502], [2.754, 4.072, 9.249], [9.861, 8.664, 9.808], [8.503, 0.052, 12.351], [9.619, 8.668, 8.195], [2.504, 10.096, 6.763], [2.319, 4.42, 5.508], [2.261, 8.677, 5.961], [0.765, 8.012, 5.901], [6.962, 6.945, 9.907], [1.303, 0.606, 6.39], [10.314, 9.224, 5.29], [8.558, 7.714, 11.898], [5.412, 8.695, 6.184], [7.575, 3.194, 5.431], [4.326, 3.848, 14.209], [2.706, 6.332, 13.743], [3.623, 3.686, 10.573], [7.12, 6.954, 11.544], [7.543, 1.036, 11.507], [10.073, 3.965, 9.733], [4.936, 7.294, 6.926], [2.994, 2.862, 11.813], [0.507, 2.676, 10.117], [6.409, 2.52, 7.734], [6.594, 1.3, 8.795], [6.242, 6.45, 7.374], [1.721, 2.827, 9.038], [8.523, 5.543, 8.353], [10.026, 8.075, 11.327], [10.264, 0.127, 6.174], [7.75, 1.018, 9.868], [1.311, 2.824, 11.603], [6.102, 7.839, 12.386], [5.142, 3.386, 12.845], [6.041, 0.41, 11.907], [9.132, 2.937, 5.838], [0.816, 5.0, 5.762], [6.099, 10.469, 7.984], [2.36, 8.014, 10.215], [6.217, 2.586, 6.108], [9.75, 4.507, 8.227], [0.382, 6.698, 11.235], [9.269, 3.171, 7.442], [0.504, 5.069, 7.36], [4.152, 6.164, 6.05], [0.719, 6.55, 5.197], [4.328, 9.656, 10.264], [3.755, 4.588, 6.28], [3.995, 5.5, 14.376], [2.544, 9.824, 8.355], [3.454, 4.271, 7.844], [0.265, 8.987, 12.486], [7.463, 6.754, 8.366], [2.84, 3.502, 13.306], [7.827, 2.503, 12.095], [3.888, 0.28, 6.36], [4.923, 3.544, 5.782], [3.386, 8.782, 9.26], [9.679, 10.195, 7.637], [7.347, 8.591, 17.831], [2.741, 2.413, 21.851], [0.016, 2.404, 22.045], [4.145, 7.654, 22.341], [2.774, 0.656, 23.802], [8.025, 0.656, 23.802], [8.94, 2.537, 19.435], [6.645, 6.104, 16.13], [0.009, 5.901, 22.05], [8.019, 4.155, 23.816], [1.864, 10.488, 18.719], [6.658, 0.529, 18.872], [0.688, 9.721, 16.122], [3.928, 7.666, 20.249], [9.392, 4.151, 22.341], [2.769, 4.153, 23.811], [0.335, 0.65, 23.86], [5.908, 5.978, 19.19], [2.733, 5.899, 21.854], [8.403, 3.99, 14.858], [7.983, 5.899, 21.855], [7.785, 5.668, 19.756], [7.992, 2.415, 21.855], [0.016, 9.399, 22.042], [4.475, 9.001, 17.805], [1.88, 4.841, 19.428], [1.483, 2.404, 23.433], [8.022, 7.652, 23.806], [8.673, 7.587, 20.048], [5.581, 7.659, 23.871], [1.264, 5.87, 17.768], [6.097, 10.073, 16.882], [5.836, 8.752, 15.393], [9.348, 4.336, 20.245], [4.145, 4.155, 22.34], [6.734, 2.407, 23.438], [5.262, 9.404, 22.049], [0.419, 2.399, 19.077], [9.078, 0.68, 20.261], [4.711, 0.859, 16.254], [0.054, 1.686, 14.419], [4.22, 3.897, 20.226], [8.392, 5.445, 17.818], [0.331, 7.652, 23.866], [3.984, 5.831, 19.506], [5.585, 0.655, 23.863], [9.397, 7.65, 22.338], [5.578, 4.155, 23.869], [8.243, 7.228, 16.659], [4.151, 0.657, 22.337], [2.77, 7.652, 23.808], [6.729, 5.904, 23.441], [5.266, 2.408, 22.048], [5.502, 2.283, 19.486], [5.259, 5.907, 22.054], [8.15, 9.519, 19.552], [2.74, 9.403, 21.852], [7.327, 4.121, 16.534], [7.08, 3.888, 13.264], [8.555, 2.582, 17.435], [1.482, 9.4, 23.433], [3.386, 3.231, 15.516], [7.992, 9.402, 21.853], [2.13, 2.886, 19.733], [0.328, 4.151, 23.867], [9.402, 0.652, 22.336], [6.732, 9.404, 23.435], [5.694, 3.104, 17.553], [2.801, 7.69, 14.632], [1.478, 5.899, 23.437], [7.034, 3.495, 19.687], [3.413, 9.453, 19.408], [2.871, 6.341, 12.134], [0.954, 3.683, 14.725], [0.092, 0.709, 12.416], [7.205, 9.157, 13.703], [4.255, 2.411, 16.761], [7.613, 0.199, 15.635], [3.318, 6.056, 17.597], [4.224, 0.678, 20.208], [8.713, 8.02, 14.873], [4.589, 7.174, 16.069], [0.429, 7.962, 14.765], [9.487, 0.915, 16.219], [1.198, 5.812, 14.098], [7.239, 5.456, 12.147], [9.612, 9.826, 18.141], [5.826, 3.788, 15.052], [1.599, 7.947, 18.497], [0.973, 4.312, 16.696], [3.435, 2.352, 18.316], [10.332, 6.984, 16.715], [0.802, 9.377, 17.864]]}, "structure_after_r2SCAN": {"cell_angstrom": [10.5, 10.5, 29.0], "elements": "O Si O O Si O O O O O O O Si Si O O Si Si O O Si O O O O O O Si Si O Si Si O Si Si Si O Si O O O Si Si O O O O O Si Si O O Si Si O O O O O O Si O O O O Si O O O O Si O O O O Hf O O Hf O O O O O O O Hf O O O O O O Hf O O O O Hf O O O Hf Hf O O Hf Hf O O O O O O O O Hf O Hf O Hf Hf O Hf O Hf O Hf O Hf Hf O Hf O O Hf O Hf Hf O O Hf O Hf O Gd Gd Gd Ge O O O O Gd Gd Gd O O O O O O O O Ge", "tags": "111010100010011100000100100111111011000101011111000100100001010010110010122222112211112221212122112212111122211111121222122221212111212122211211111111111111111111111", "positions_angstrom": [[2.09, 5.425, 9.652], [1.953, 6.546, 10.768], [10.333, 1.249, 10.247], [10.174, 3.996, 5.129], [4.754, 0.508, 10.919], [6.128, 1.006, 5.607], [5.312, 1.55, 9.812], [4.032, 7.667, 8.231], [0.287, 7.834, 7.445], [8.171, 8.088, 7.795], [3.453, 1.185, 11.667], [9.475, 1.37, 5.52], [5.433, 10.312, 6.502], [2.751, 4.016, 9.225], [9.844, 8.609, 9.816], [8.646, 0.018, 12.21], [9.619, 8.668, 8.195], [2.504, 10.096, 6.763], [2.319, 4.42, 5.508], [2.261, 8.677, 5.961], [0.765, 8.012, 5.901], [6.896, 6.953, 9.865], [1.303, 0.606, 6.39], [10.314, 9.224, 5.29], [8.537, 7.545, 11.854], [5.412, 8.695, 6.184], [7.575, 3.194, 5.431], [4.109, 3.742, 14.161], [2.738, 6.303, 13.654], [3.641, 3.624, 10.506], [7.044, 6.886, 11.48], [7.599, 0.941, 11.42], [10.083, 3.96, 9.732], [4.936, 7.294, 6.926], [3.144, 2.845, 11.852], [0.535, 2.65, 10.051], [6.409, 2.52, 7.734], [6.594, 1.3, 8.795], [6.242, 6.45, 7.374], [1.707, 2.803, 8.933], [8.523, 5.543, 8.353], [10.008, 7.935, 11.295], [10.264, 0.127, 6.174], [7.791, 0.964, 9.792], [1.353, 2.774, 11.502], [6.08, 7.791, 12.342], [4.848, 3.222, 12.719], [6.111, 0.288, 11.854], [9.132, 2.937, 5.838], [0.816, 5.0, 5.762], [6.099, 10.469, 7.984], [2.313, 7.998, 10.182], [6.217, 2.586, 6.108], [9.75, 4.507, 8.227], [0.38, 6.576, 11.16], [9.269, 3.171, 7.442], [0.504, 5.069, 7.36], [4.152, 6.164, 6.05], [0.719, 6.55, 5.197], [4.342, 9.593, 10.246], [3.755, 4.588, 6.28], [3.964, 5.397, 14.307], [2.544, 9.824, 8.355], [3.454, 4.271, 7.844], [0.242, 8.814, 12.474], [7.463, 6.754, 8.366], [2.649, 3.508, 13.284], [7.703, 2.443, 11.971], [3.888, 0.28, 6.36], [4.923, 3.544, 5.782], [3.367, 8.762, 9.25], [9.679, 10.195, 7.637], [7.162, 8.231, 17.637], [2.737, 1.802, 21.423], [0.012, 1.794, 21.618], [4.142, 7.044, 21.913], [2.77, 0.046, 23.374], [8.021, 0.046, 23.375], [8.639, 1.93, 19.095], [6.739, 5.913, 15.909], [0.005, 5.291, 21.622], [8.015, 3.545, 23.389], [1.733, 10.242, 18.934], [6.828, 0.346, 18.607], [0.84, 9.729, 16.145], [3.974, 7.076, 19.837], [9.388, 3.541, 21.914], [2.765, 3.543, 23.384], [0.331, 0.039, 23.433], [5.832, 5.409, 18.722], [2.729, 5.288, 21.426], [8.343, 3.845, 14.546], [7.979, 5.289, 21.428], [7.7, 5.07, 19.397], [7.988, 1.805, 21.428], [0.012, 8.789, 21.614], [4.492, 8.812, 17.534], [1.78, 4.035, 18.892], [1.479, 1.794, 23.006], [8.018, 7.042, 23.379], [8.645, 7.008, 19.68], [5.577, 7.049, 23.443], [1.197, 5.309, 17.392], [6.25, 9.886, 16.624], [5.938, 8.591, 15.174], [9.302, 3.671, 19.822], [4.141, 3.545, 21.913], [6.73, 1.797, 23.01], [5.258, 8.793, 21.622], [0.124, 1.704, 18.264], [9.158, 0.085, 19.877], [4.887, 0.59, 15.824], [0.041, 1.585, 14.128], [4.178, 3.358, 19.859], [8.435, 5.095, 17.529], [0.327, 7.042, 23.438], [3.914, 5.219, 19.112], [5.581, 0.045, 23.436], [9.393, 7.04, 21.91], [5.574, 3.545, 23.442], [8.351, 6.99, 16.552], [4.147, 0.047, 21.91], [2.766, 7.042, 23.381], [6.725, 5.294, 23.014], [5.262, 1.798, 21.621], [5.376, 1.813, 19.224], [5.255, 5.297, 21.627], [8.124, 8.952, 19.277], [2.736, 8.792, 21.425], [7.224, 3.909, 16.283], [6.91, 3.792, 13.077], [8.312, 2.373, 17.135], [1.478, 8.789, 23.006], [3.38, 2.998, 15.444], [7.988, 8.792, 21.426], [1.809, 1.996, 19.19], [0.324, 3.541, 23.44], [9.398, 0.041, 21.908], [6.728, 8.794, 23.008], [5.605, 2.825, 17.34], [2.897, 7.646, 14.546], [1.474, 5.289, 23.01], [6.915, 3.069, 19.472], [3.369, 8.875, 19.139], [2.923, 6.312, 12.045], [0.314, 3.795, 14.076], [0.347, 0.565, 12.201], [7.403, 9.043, 13.586], [4.271, 2.026, 16.498], [7.83, -0.036, 15.539], [3.197, 5.639, 17.278], [4.292, 0.092, 19.842], [8.801, 7.759, 14.792], [4.686, 7.045, 16.002], [0.537, 7.938, 14.738], [9.719, 0.96, 16.041], [1.189, 5.881, 13.937], [7.088, 5.345, 11.984], [9.537, 9.039, 17.859], [5.743, 3.63, 14.81], [1.756, 7.739, 18.258], [0.727, 3.982, 16.137], [3.376, 1.709, 17.991], [10.429, 6.696, 16.574], [0.786, 9.158, 17.835]]}, "run_times": ["melt and quench of 2 cells with the learned potential PET-MAD, 64 runs (165 atoms): 3,140 to 6,475 s each on 4 vCPUs (AMD EPYC, Intel Xeon).", "r²SCAN relaxation in VASP, 128 runs (165 atoms): 1,196 to 7,557 s each on 16 vCPUs (AMD EPYC, Intel Xeon).", "HSE06 single point in VASP, 4 runs (165 atoms): 1,632 to 2,377 s each on 16 vCPUs (AMD EPYC)."]}